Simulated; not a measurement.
{"formula": "Zr4IrBi2", "space_group": "I4/mcm", "property": "relaxed structure and formation energy", "method": {"name": "r²SCAN", "program": "dft", "known_error": "On compounds other than oxides and halides in our tests, it missed measured formation enthalpies by 0.06 eV per atom and volumes by 1.6% on average. Its competing phases and elements may have used any of our builds. Put on one zero, their energies agreed within 0.13 meV per atom in nine of ten, but about one magnetic run in fifty ended in another state."}, "notes": ["A learned potential took the relaxation's first steps, and DFT finished it. No distortion of lower symmetry was looked for, except any that an order of spins or orbitals brings, so the crystal may be unstable against one.", "The values with spin–orbit coupling rest on a further run, with no atom moved. All the others leave it out. In our tests on four compounds of Pb, formation energies lay 0.12 eV per atom below measured enthalpies on average without the coupling, and 0.03 below with it.", "The hull is built from a list of measured and predicted phases of these elements, in the same method. Most of those were relaxed by a learned potential and then loosely by DFT, which in a few left the potential's cell as it was.", "In our tests the cohesive energies of 22 transition metals missed by 0.4 eV per atom on average, and a compound carries its elements' errors in proportion.", "Without spin–orbit coupling, which lowers free atoms of Tl, Pb, Bi and Po, the cohesive energy is too high.", "The states at the Fermi level are averaged over about 0.1 eV.", "The formation energy is relative to ω-Zr (lower in r²SCAN than its usual form), fcc Ir and rhombohedral Bi.", "Our list of phases has no other structure of this formula, so none was compared."], "structure": {"cell": {"a": 11.212, "c": 5.363}, "sites": [["Zr", "16k", 0.0837, 0.2022, 0], ["Ir", "4a", 0, 0, 0.25], ["Bi", "8h", 0.1419, 0.6419, 0]], "relaxed_in": "r²SCAN", "before_relaxation": {"source": "a guess, made by putting other elements into a structure that a learned potential had relaxed, and scaling its cell", "space_group": "I4/mcm", "cell": {"a": 11.375, "c": 5.363}, "sites": [["Zr", "16k", 0.0826, 0.2001, 0], ["Ir", "4a", 0, 0, 0.25], ["Bi", "8h", 0.1428, 0.6428, 0]]}}, "values": {"formation_energy_eV_per_atom": -0.635, "energy_above_hull_meV_per_atom": 0, "cohesive_energy_eV_per_atom": 5.56, "band_gap_eV": 0.0, "states_at_fermi_level_per_eV_per_atom": 0.41, "unenhanced_sommerfeld_coefficient_mJ_per_K2_per_mol_of_atoms": 0.98, "density_g_per_cm3": 9.61, "volume_Å3_per_atom": 24.08, "magnetic_order": "none", "formation_energy_with_spin_orbit_eV_per_atom": -0.614, "band_gap_with_spin_orbit_eV": 0.0, "states_at_fermi_level_with_spin_orbit_per_eV_per_atom": 0.46, "dimensions_of_bonding": 3, "is_polar": false, "nearest_neighbours_Å": {"Ir–Ir": 2.68, "Zr–Ir": 2.8, "Zr–Bi": 3.08}, "neighbours": {"Zr": "2 Ir at 2.80 Å, 4 Bi (1 at 3.08, 1 at 3.15 and 2 at 3.27 Å) and 7 Zr (4 at 3.27, 1 at 3.39 and 2 at 3.47 Å)", "Ir": "2 Ir at 2.68 Å and 8 Zr at 2.80 Å", "Bi": "8 Zr (2 at 3.08, 2 at 3.15 and 4 at 3.27 Å)"}, "lowest_mixture_of_other_formulas": [{"formula": "Zr5Ir2Bi2", "space_group": "Cmce", "share_of_atoms": 0.514, "formation_energy_eV_per_atom": -0.699, "structure_is_by_analogy": true}, {"formula": "Zr6IrBi2", "space_group": "P-62m", "share_of_atoms": 0.257, "formation_energy_eV_per_atom": -0.575, "structure_is_by_analogy": true}, {"formula": "ZrBi", "space_group": "Cmcm", "share_of_atoms": 0.229, "formation_energy_eV_per_atom": -0.477, "structure_is_from": "the Materials Project"}], "energy_above_that_mixture_meV_per_atom": -19}, "notes_on_the_results": {"notes": ["No lower state came from starting with parallel or opposed spins."]}, "run_times": {"relaxation_and_ground_state": ["The learned potential PET-MAD, first guess at the structure, which DFT may not use (14 atoms): 12 s on 4 vCPUs (AMD EPYC).", "r²SCAN single point, 3 runs (14 atoms): from 17 s (160 k-points, light settings) to 31 s (320 k-points) on 4 vCPUs (AMD EPYC), summing to 73 s.", "r²SCAN single point, 8 runs (spin-polarised, light settings): from 11 s to 27 s (both of those: 14 atoms, 160 k-points) on 16 vCPUs (AMD EPYC), summing to 2.1 min.", "r²SCAN relaxation (14 atoms, 160 k-points, 5 steps): 16 s on 16 vCPUs (AMD EPYC).", "r²SCAN single point with band energies (14 atoms, 160 k-points, bands at 82 k-points): 19 s on 16 vCPUs (AMD EPYC).", "r²SCAN single point with density of states (14 atoms, 81 k-points, 648-point k-mesh for the density of states): 14 s on 16 vCPUs (AMD EPYC).", "r²SCAN+SOC single point with density of states (14 atoms, 81 k-points, 648-point k-mesh for the density of states): 41 s on 16 vCPUs (AMD EPYC).", "Together these used 64 vCPU-minutes."]}}